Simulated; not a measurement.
{"formula": "Cs2ThBr5Cl", "space_group": "I4mm", "property": "relaxed structure and formation energy", "method": {"name": "r²SCAN+rVV10", "program": "our DFT code"}, "notes": ["A learned potential took the relaxation's first steps, and DFT finished it. No distortion of lower symmetry was looked for, except any that an order of spins or orbitals brings, so the crystal may be unstable against one.", "The values with spin–orbit coupling rest on a further run, with no atom moved. All the others leave it out. In our tests on ThN and ThTe, the coupling raised the formation energy by 0.01 eV per atom in our DFT code, but by 0.06 and 0.03 in VASP.", "The hull is built from a list of measured and predicted phases of these elements, in the same method. Most of those were relaxed by a learned potential and then loosely by DFT, which in a few left the potential's cell as it was.", "In our tests the cohesive energies of Th to Cm missed by up to 1 eV per atom.", "A label such as Br1 counts that element's sites, in the structure's order.", "The formation energy is relative to bcc Cs, fcc Th, solid Br₂ and Cl₂ molecules.", "Our list of phases has no other structure of this formula, so none was compared.", "Thorium has no stable isotope, so this crystal is radioactive.", "The gap of a halide in r²SCAN+rVV10 is typically 25 to 35% too narrow, by our tests.", "With spin–orbit coupling a gap in r²SCAN+rVV10 is usually too narrow, so it needn't be nearer the real one than the gap without."], "values": {"formation_energy_eV_per_atom": -2.158, "energy_above_hull_meV_per_atom": 10, "cohesive_energy_eV_per_atom": 4.01, "band_gap_eV": 4.49, "gap_is_direct": true, "least_direct_gap_eV": 4.49, "density_g_per_cm3": 4.6, "volume_Å3_per_atom": 37.38, "magnetic_order": "none", "formation_energy_with_spin_orbit_eV_per_atom": -2.157, "band_gap_with_spin_orbit_eV": 4.37, "least_direct_gap_with_spin_orbit_eV": 4.37, "dimensions_of_bonding": 3, "is_polar": true, "nearest_neighbours_Å": {"Th–Cl": 2.66, "Th–Br": 2.83, "Cs–Br": 3.89}, "neighbours": {"Cs": "10 Br (4 at 3.89, 4 at 3.91 and 2 at 3.92 Å) and 2 Cl at 3.92 Å [CsBr₁₀Cl₂ cuboctahedron]", "Th": "1 Cl at 2.66 Å and 5 Br at 2.83 Å [ThClBr₅ octahedron]", "Br1": "1 Th at 2.83 Å and 4 Cs at 3.92 Å", "Br2": "1 Th at 2.83 Å and 4 Cs (2 at 3.89 and 2 at 3.91 Å)", "Cl": "1 Th at 2.66 Å and 4 Cs at 3.92 Å"}, "lowest_mixture_of_other_formulas": [{"formula": "Cs2ThBr6", "space_group": "P-3m1", "share_of_atoms": 0.833, "formation_energy_eV_per_atom": -2.087, "structure_is_by_analogy": true}, {"formula": "Cs2ThCl6", "space_group": "Cmcm", "share_of_atoms": 0.167, "formation_energy_eV_per_atom": -2.572, "structure_is_from": "our own calculations"}], "energy_above_that_mixture_meV_per_atom": 10}, "structure": {"cell": {"a": 7.837, "c": 10.956}, "sites": [["Cs", "4b", 0, 0.5, 0], ["Th", "2a", 0, 0, 0.2479], ["Br", "2a", 0, 0, 0.5063], ["Br", "8c", 0.2557, 0.2557, 0.2512], ["Cl", "2a", 0, 0, 0.0048]], "relaxed_in": "r²SCAN+rVV10", "before_relaxation": {"source": "a calculated one from the Alexandria database", "space_group": "I4mm", "cell": {"a": 8.134, "c": 11.488}, "sites": [["Cs", "4b", 0, 0.5, 0], ["Th", "2a", 0, 0, 0.2493], ["Br", "2a", 0, 0, 0.4973], ["Br", "8c", 0.248, 0.248, 0.2508], ["Cl", "2a", 0, 0, 0.0168]]}}, "notes_on_the_results": {"notes": ["No moments survive from a start with parallel spins.", "The band gap is direct, at Γ."], "on_the_method": {"known_error": "On compounds with a large volume per atom in our tests, it missed measured formation enthalpies by 0.06 eV per atom and volumes by 1.7% on average. Its competing phases and elements may have used any of our builds. Put on one zero, their energies agreed within 0.13 meV per atom in nine of ten, but about one magnetic run in fifty ended in another state."}}, "run_times": {"relaxation_and_ground_state": ["The learned potential PET-MAD, first guess at the structure, which DFT may not use (9 atoms): 10 s on 4 vCPUs (AMD EPYC).", "Our DFT code, r²SCAN+rVV10 single point, 2 runs (9 atoms): 8 s (16 k-points) and 11 s (3×3×3 k-mesh, spin-polarised) on 4 vCPUs (Intel Xeon).", "Our DFT code, r²SCAN+rVV10 relaxation (9 atoms, 3×3×3 k-mesh, 6 steps): 19 s on 4 vCPUs (Intel Xeon).", "Our DFT code, r²SCAN+rVV10 relaxation (9 atoms, 5×5×5 k-mesh, 2 steps): 14 s on 16 vCPUs (Intel Xeon).", "Our DFT code, r²SCAN+rVV10 single point with band energies, 2 runs (9 atoms, 3×3×3 k-mesh): 9 s (bands at 3 k-points) and 18 s (bands at 37 k-points) on 4 vCPUs (Intel Xeon).", "Our DFT code, r²SCAN+rVV10+SOC single point with band energies, 2 runs (9 atoms, 16 k-points): 9 s (with a search for the band edges over many further k-points) and 10 s (bands at 8 k-points) on 16 vCPUs.", "Together these used 14 vCPU-minutes."]}}